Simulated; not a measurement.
{"formula": "Sr5PdAu2", "space_group": "I4/mcm", "property": "electric field gradients and quadrupole couplings", "method": {"name": "r²SCAN", "program": "our DFT code", "known_error": "These runs use's own PAW data, which differ from the ground state's."}, "notes": ["The gradients are for atoms at rest. Vzz is the tensor's principal value of largest size. A coupling is the size of eQVzz/h, for the isotope's tabulated quadrupole moment Q (Stone, IAEA, INDC(NDS)-0833, 2021). A site's number counts its element's sites in the structure's order.", "Spin–orbit coupling is left out, which can move the gradients at and beside Au. In our tests it moved some heavy elements' by next to nothing, and Bi's in Bi₂Se₃ by over half."], "caution": "Some of these results are doubtful; see the notes after them.", "structure": {"cell": {"a": 8.181, "c": 15.685}, "sites": [["Sr", "4c", 0, 0, 0], ["Sr", "16l", 0.1742, 0.6742, 0.1439], ["Pd", "4a", 0, 0, 0.25], ["Au", "8h", 0.3768, 0.8768, 0]], "relaxed_in": "r²SCAN", "starting_structure": "a calculated one from the Alexandria database"}, "values": {"sites": {"Sr1": {"Vzz_1e21_V_per_m2": 3.83, "asymmetry": 0.0, "isotope": "87Sr", "quadrupole_coupling_size_MHz": 28.3, "highest_NQR_line_MHz": 4.71}, "Sr2": {"Vzz_1e21_V_per_m2": 0.88, "asymmetry": 0.23, "isotope": "87Sr", "quadrupole_coupling_size_MHz": 6.46, "highest_NQR_line_MHz": 1.07}, "Pd": {"Vzz_1e21_V_per_m2": -4.18, "asymmetry": 0.0, "isotope": "105Pd", "quadrupole_coupling_size_MHz": 66.7, "highest_NQR_line_MHz": 20.0}, "Au": {"Vzz_1e21_V_per_m2": -13.0, "asymmetry": 0.34, "Vzz_axis": "at right angles to c (towards a neighbouring Au)", "isotope": "197Au", "quadrupole_coupling_size_MHz": 172, "highest_NQR_line_MHz": 87.4}}}, "ground_state": {"method": "r²SCAN", "program": "our DFT code", "energy_above_hull_meV_per_atom": 32, "magnetic_order": "none"}, "notes_on_the_results": {"notes": ["By Löwdin's projections in our DFT code, Au's d orbitals hold 9.68 electrons, and dxy + dx²−y² − (dxz + dyz)/2 − dz² is 0.00, with z along the axis of Vzz. These counts move charge from anions to cations, so they compare only between sites with like neighbours, and to about 0.03 electron. A positive imbalance makes Vzz more positive, but uneven p orbitals, which aren't counted, often outweigh it.", "The gradient at Pd is what is left of large parts that cancel. In our repeats of gradients over 0.3 × 10²¹ V/m² that passed our other checks, our DFT code's and VASP's sizes differed by over a quarter at 3 of 36 sites of Pd.", "The gradient at Au is less sure than the known error says. Those of linear gold(I) were 11 to 38% too small, and those of square-planar gold(III) up to 1.9 mm/s off, most of all where the measured one is near zero.", "At Sr1, Sr2 and Pd, a coarser mesh of k-points may change the gradient by up to a quarter, or by 0.04 × 10²¹ V/m² where it is small."]}, "run_times": {"this_property": ["Our DFT code, r²SCAN single point with electric field gradients (16 atoms, 392 k-points): 2.4 min on 4 vCPUs (Intel Xeon).", "Our DFT code, r²SCAN single point with electric field gradients on a coarser k-mesh as a check (16 atoms, 200 k-points): 47 s on 4 vCPUs (Intel Xeon).", "Our DFT code, r²SCAN single point (16 atoms, 200 k-points): 15 s on 16 vCPUs (AMD EPYC).", "Together these used 17 vCPU-minutes."]}}